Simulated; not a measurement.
{"kind": "the pinning of a ferroelectric domain wall by a point defect", "material": "AlN", "phase": "wurtzite (P6₃mc), whose non-polar parent has flat hexagonal layers. That phase is assumed, and needn't be the stable one, nor switch in practice", "condition": "on its own relaxed lattice", "wall": "180° wall on (10-10), the zigzag inversion boundary IDB*", "defect": "Sc in place of Al paired with O in place of N, with a charge of +1", "site": "at (0.333, 0.667, 0) and (−0.333, 0.333, 0) of the non-polar parent's cell", "method": "Plane-wave PAW DFT at 0 K, with no applied field and no zero-point energy, in our DFT code, whose builds are named with the runs below. The main method is r²SCAN+rVV10, on whose forces the structures were relaxed. The periodic cell has 216 sites and two walls, and is 24 Å long. Its vectors are held at the clean cell's, midway through a step. The defect repeats every 9.3 Å along the wall, one to 93 Å², and every energy is for that area. A uniform background balances its charge, with no correction. Its images make a charged sheet, whose field can attract a wall that is more polarisable than a domain. One wall was put at 4 places, 2.7 Å apart. At each, the defect began on its own site, wherever the switching had carried that, and its diffusion wasn't searched. Deep in a domain the defect lies 8.1 Å or more from either wall. Each time DFT relaxed it, the learned potential PET-MAD then relaxed 11 shaken copies, and DFT tried the lowest other forms that it found, and those from the wall's other places, if any. A wall's stated distance leaves out any slide or lean of under a fifth of a step. At its lowest place, the host's moves and any empty site count from a clean cell whose wall lies only about there, which can shift them by 0.1 Å or more. A climbing elastic band joins each place to the next. It began on the clean wall's path, and on another too where PET-MAD found a lower one from other orders of the moving rows. The wall was held flat, so that all the rows of atoms in one plane reverse together, and PET-MAD proposed the band's steps. A wall that moves row by row meets lower barriers. The values in r²SCAN, PBEsol, LDA and HSE06 are single points on the main method's structures, stretched to each one's own lattice, which tend to agree better than separate relaxations would. Our DFT code's energies are on a shifted 2×2×1 k-mesh, at a cutoff of 540 eV (510 in HSE06). Its search for lower electronic states was on for each of those points, which were closed shells, without spin.", "numerical_checks": "For 55 cases in AlN, GaN and ZnO, a cell of 1.5 or 2 times the area, with longer columns, changed 54 bindings by 0.012 eV on average (7% of their mean size, and 0.15 eV at most, though some under 0.04 eV rose by half or more), and one by 0.22 eV, or 46% (GaN's N vacancy with a charge of +3, which took another form in the wider cell). But the barrier through the defect, less the clean wall's, fell in 46 of the 47 that have one, on average by about 100% of its mean size, and in nine enough to change its sign. For three defects in PbTiO₃, at 2.25 times the area, those two changes were 27% and 87%. For six at HfO₂'s Pbca wall, at twice the area, they were 7% and 104%, and for a charged vacancy the second changed sign. At another of HfO₂'s (010) walls three bindings fell by 8 to 38%, most for a charged vacancy that had held the wall partway through a step. So barriers, and such bindings, hold only for the cell that is named. Other walls of fluorites, and the niobates, hadn't been compared so. In 16 cases VASP's bindings on the same structures differed by 4% on average. Three times as many shaken copies changed none of 15 defects in AlN, HfO₂ and PbTiO₃ by over 1 meV, but shakes can miss a lower form altogether. Only fluorites can have had such starts, and the method says if they did. ", "series": ["The 180° wall on (10-10), the zigzag inversion boundary IDB*, in AlN, on its own relaxed lattice, with a defect at (0.333, 0.667, 0) and (−0.333, 0.333, 0) of the non-polar parent's cell, in a supercell of 216 sites, changing the defect", "The 180° wall on (10-10), the zigzag inversion boundary IDB*, in AlN, with Sc in place of Al paired with O in place of N, with a charge of +1, at (0.333, 0.667, 0) and (−0.333, 0.333, 0) of the non-polar parent's cell, changing the cell's width"], "lab_check": "No measured barrier or binding energy was found, nor any directly measured wall energy, so those are unchecked. The main method met five of six marks on walls' structure and gap, which were set beforehand. At GaN's (10-10) wall one domain's Ga layers lie 7.5 pm along c from the other's N layers, against a measured 8 ± 1 (7% less), and the wall expands by 4.7 pm, against 0 ± 4, which is the miss (1.7% of the planes' spacing; Labat et al., doi:10.1021/acsnano.5b03857). That plane is lower than (11-20), as is seen. The gap there is unchanged within 0.4%, where luminescence suggests a fall of 0.55% (arXiv:1607.04036). That met its mark only barely, so small changes of a gap shouldn't be trusted. In GaN with 31% Sc, the steps between facing columns are 2% larger for the metals, and 15% smaller for N, than those imaged in a film that its authors modelled at that share (arXiv:2312.08645).", "frame": "The wall lies in the xy plane, with the domain A above it and B below, and a step moves it upwards, so that B grows. From the non-polar parent, A's cations are shifted against its anions towards +x, and B's towards −x, and at a 90° wall both towards +z as well. A row is a line of atoms along x.", "meanings": "The binding energy is how far the lowest of the wall's places lies below the defect deep in the domain that it prefers. It's about zero or negative for a defect that repels the wall. The highest climb is the largest rise from any place to a later one as the wall passes, where steps beyond those calculated are taken to have the clean barrier.", "binding_energy_eV": {"r²SCAN+rVV10": 0.206, "r²SCAN": 0.199, "PBEsol": 0.206, "LDA": 0.216, "HSE06": 0.207}, "energy_deep_in_B_less_that_deep_in_A_eV": {"r²SCAN+rVV10": 0.0, "r²SCAN": 0.0, "PBEsol": 0.0, "LDA": 0.0, "HSE06": 0.0}, "clean_wall's_barrier_eV": {"r²SCAN+rVV10": 3.109, "r²SCAN": 3.11, "PBEsol": 2.868, "LDA": 2.976, "HSE06": 3.071}, "highest_climb_to_pass_the_defect_upwards_and_downwards_eV": {"r²SCAN+rVV10": [3.352, 3.316], "r²SCAN": [3.344, 3.309], "PBEsol": [3.104, 3.074], "LDA": [3.225, 3.192], "HSE06": [3.308, 3.278]}, "agreement": "The methods agree on the sign of the defect's binding energy to the wall, and span 8% of the largest value. The methods agree on the sign of the highest climb to pass the defect, in the harder direction, less the clean wall's barrier, and span 6% of the largest value.", "as_the_wall_passes": {"states": ["defect deep in A", "wall 2.7 Å below the pair's middle", "top of band 1", "wall 0.0 Å above the pair's middle", "top of band 2", "wall 2.7 Å above the pair's middle", "top of band 3", "wall 5.4 Å above the pair's middle", "defect deep in B"], "energies_eV": {"r²SCAN+rVV10": [0.0, 0.073, 3.078, -0.207, 2.988, 0.025, 3.146, 0.0, 0.0], "r²SCAN": [0.0, 0.073, 3.084, -0.199, 3.0, 0.025, 3.145, 0.0, 0.0], "PBEsol": [0.0, 0.067, 2.822, -0.206, 2.714, 0.009, 2.898, 0.0, 0.0], "LDA": [0.0, 0.068, 2.932, -0.216, 2.808, 0.012, 3.009, 0.0, 0.0], "HSE06": [0.0, 0.074, 3.028, -0.207, 2.953, 0.017, 3.101, 0.0, 0.0]}}, "in_r²SCAN+rVV10": {"clean_wall_energy_mJ_per_m2": 257, "single_domain": {"lattice_Å": {"a": 3.104, "c": 4.973}, "change_of_polarisation_as_the_wall_passes_by_Berry_phases_µC_per_cm2": 269.7}, "deep_in_A": {"Sc in place of Al": {"distances_to_the_nearest_counter_ions_Å": [2.01, 2.01, 2.06, 2.09, 2.91], "Bader_charge": 1.9}, "O in place of N": {"distances_to_the_nearest_counter_ions_Å": [1.9, 1.9, 1.93, 2.09, 3.22], "Bader_charge": -1.72}, "from_the_first_part_to_the_second_Å": [-0.6, 0.0, -2.01], "furthest_move_of_a_host_atom": "N, by 0.13 Å"}, "deep_in_B": {"Sc in place of Al": {"distances_to_the_nearest_counter_ions_Å": [2.01, 2.01, 2.06, 2.09, 2.91], "Bader_charge": 1.9}, "O in place of N": {"distances_to_the_nearest_counter_ions_Å": [1.9, 1.9, 1.93, 2.09, 3.22], "Bader_charge": -1.72}, "from_the_first_part_to_the_second_Å": [0.6, 0.0, -2.01], "furthest_move_of_a_host_atom": "N, by 0.13 Å"}, "at_the_lowest_of_the_wall's_places": {"Sc in place of Al": {"distances_to_the_nearest_counter_ions_Å": [2.0, 2.0, 2.09, 2.12, 2.73], "Bader_charge": 1.9}, "O in place of N": {"distances_to_the_nearest_counter_ions_Å": [1.88, 1.88, 1.98, 2.09, 3.14], "Bader_charge": -1.72}, "from_the_first_part_to_the_second_Å": [0.19, 0.0, -2.08], "furthest_move_of_a_host_atom": "N, by 0.16 Å"}}, "from_the_last_filled_level_to_the_first_empty_one_on_the_k-mesh_deep_in_A_deep_in_B_and_at_the_lowest_place_eV": {"about": "The charged sheet bends the bands across this cell, which can narrow these by 1 eV or more, and in a squat cell its images can widen them. So they're neither the crystal's gap nor a lone defect's level.", "r²SCAN+rVV10": [4.5, 4.5, 4.1], "HSE06": [5.52, 5.52, 5.12], "with_the_walls_and_no_defect": {"r²SCAN+rVV10": 5.5, "HSE06": 6.26}}, "structure_in_r²SCAN+rVV10": {"about": "The atoms within 3.9 Å of the first-named part of the defect at the lowest of the wall's places, in Å from it.", "atoms": ["Sc 0.000 0.000 0.000", "N -0.415 -1.675 1.003", "N -0.414 1.675 1.003", "O 0.185 0.000 -2.082", "N 2.119 0.000 -0.014", "N -2.728 0.000 0.025", "Al 2.148 0.000 -1.863", "Al -2.291 -1.603 0.956", "Al -2.291 1.604 0.956", "Al 0.230 3.132 0.069", "Al 0.230 -3.132 0.069", "Al 0.229 -1.573 2.763", "Al 0.229 1.574 2.762", "Al 2.711 -1.546 0.905", "Al 2.712 1.546 0.905", "Al -0.457 1.612 -2.799", "Al -0.457 -1.612 -2.799", "Al -2.947 0.000 -1.858", "N 0.131 3.077 -1.828", "N 0.131 -3.077 -1.828", "N -0.368 0.000 3.608", "N 2.124 -1.550 2.699", "N 2.124 1.550 2.699", "N 2.145 -3.105 0.039", "N 2.145 3.105 0.039", "N -2.321 1.542 -2.707", "N -2.321 -1.543 -2.707"]}, "run_times": ["r²SCAN+rVV10 relaxation of the unit cell in our DFT code, with starts or steps proposed by the learned potential PET-MAD, and its Berry phases (4 atoms): 26 s on 8 vCPUs (AMD EPYC).", "r²SCAN+rVV10 relaxations and elastic bands of a clean wall in our DFT code, with starts or steps proposed by the learned potential PET-MAD (36 atoms): 259 s on 8 vCPUs (AMD EPYC).", "r²SCAN+rVV10 single points in our DFT code, with a search for lower electronic states, 3 runs (36 to 216 atoms): 39 to 1,149 s each on 8 vCPUs (AMD EPYC).", "r²SCAN+rVV10 relaxations and elastic bands of the clean wall in the defect's cell, in our DFT code, with starts or steps proposed by the learned potential PET-MAD (216 atoms): 1,138 s on 16 vCPUs (AMD EPYC).", "r²SCAN+rVV10 relaxations of the defect with the wall at one place, in our DFT code, with starts or steps proposed by the learned potential PET-MAD, 6 runs (216 atoms): 140 to 202 s each on 8 vCPUs (AMD EPYC).", "r²SCAN+rVV10 relaxations in our DFT code, where the defect's forms at the wall's places differed, from each other's: 4 s on 8 vCPUs (AMD EPYC).", "r²SCAN+rVV10 elastic bands of one step of the wall, in our DFT code, with starts or steps proposed by the learned potential PET-MAD, 3 runs (216 atoms): 900 to 1,036 s each on 8 vCPUs (AMD EPYC).", "r²SCAN relaxation of the unit cell in our DFT code, with starts or steps proposed by the learned potential PET-MAD, and its Berry phases (4 atoms): 22 s on 8 vCPUs (AMD EPYC).", "r²SCAN single points in our DFT code, with a search for lower electronic states, 2 runs (216 atoms): 166 to 753 s each on 8 vCPUs (AMD EPYC).", "PBEsol relaxation of the unit cell in our DFT code, with starts or steps proposed by the learned potential PET-MAD, and its Berry phases (4 atoms): 20 s on 8 vCPUs (AMD EPYC).", "PBEsol single points in our DFT code, with a search for lower electronic states, 2 runs (216 atoms): 149 to 240 s each on 8 vCPUs (AMD EPYC).", "LDA relaxation of the unit cell in our DFT code, with starts or steps proposed by the learned potential PET-MAD, and its Berry phases (4 atoms): 17 s on 8 vCPUs (AMD EPYC).", "LDA single points in our DFT code, with a search for lower electronic states, 2 runs (216 atoms): 111 to 224 s each on 8 vCPUs (AMD EPYC).", "HSE06 relaxation of the unit cell in our DFT code, with starts or steps proposed by the learned potential PET-MAD (4 atoms): 19 s on 8 vCPUs (AMD EPYC).", "HSE06 single points in our DFT code, with a search for lower electronic states, 2 runs (216 atoms): 57 to 102 s each on one H200."]}